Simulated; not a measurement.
{"formula": "KF", "space_group": "Fm-3m", "property": "the optical frequencies, with the atoms that move in each", "method": {"name": "lattice dynamics at Γ, starting from the crystal as relaxed in HSEsol", "program": "our DFT code", "run_in": "HSEsol", "as_run": ["Our DFT code calculated the vibrations at Γ by perturbation theory in HSEsol, for the relaxed crystal."], "in_general": "The harmonic frequencies at the zone centre of the primitive cell are calculated in the ground state's own method and magnetic order, for a metal or an insulator. They leave out the longitudinal shift, anharmonicity and the rest of the zone, so they can't show that a crystal is stable. Against 15 or more crystals' measurements, r²SCAN's and HSE06's highest frequency was typically 2 or 3% off, more if soft. Our DFT code gives the force constants, or VASP the forces on displaced atoms, from which our own scripts take them. The scripts impose the crystal's symmetry and the acoustic sum rule, and find the modes."}, "notes": ["Our DFT code calculated the vibrations at Γ by perturbation theory in HSEsol, for the relaxed crystal."], "values": {"lowest_optical_vibration_at_Γ_in_cm⁻¹": 187, "highest_vibration_at_Γ_without_the_longitudinal_shift_in_cm⁻¹": 187}, "structure": {"cell": {"a": 5.284}, "sites": [["K", "4a", 0, 0, 0], ["F", "4b", 0.5, 0.5, 0.5]], "relaxed_in": "HSEsol", "starting_structure": "a measured one from the Crystallography Open Database"}, "notes_on_the_results": {"notes": ["Optical vibrations at Γ in cm⁻¹: 187 (×3). Its kinetic energy is 67% F and 33% K. In a polar crystal these are the transverse frequencies.", "Each element's frequency in cm⁻¹, if one of its atoms moved in every primitive cell, all in step, with the other atoms held, as a root mean square over sites and directions: K 107 and F 153. That leaves out the forces between an atom and its own copies, the nearest 3.7 Å away, so an atom that moved alone could be far faster. The root mean square of all the frequencies at Γ, with the three acoustic ones as zero, is 132 cm⁻¹."]}, "run_times": {"this_calculation": ["Our DFT code, HSEsol DFPT Γ-point phonons with their ground state (2 atoms, 6×6×6 k-mesh): 12 s on 16 vCPUs (Intel Xeon)."]}}